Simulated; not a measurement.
{"formula": "CuGaOS", "space_group": "P2_1/c", "property": "point defect", "of": {"defect": "Ga vacancy"}, "method": {"name": "HSE06 supercell at one k-point, with the atoms held where r²SCAN left them after a search in PBEsol, and corrected for its size", "program": "VASP 6.6.1, with our DFT code for the band gap and the permittivities, and pydefect 0.10.1 for the correction"}, "notes": ["Charges from +1 to −3 were calculated, in a supercell of 64 atoms whose images lie 10.5 Å apart. There, at one mean-value k-point, away from Γ, VASP relaxed 26 defect structures with PBEsol, and then, with r²SCAN, the best at each charge that the defect held. A relaxation stops, often at its first step in the second functional, once it is predicted to gain under 4 meV more in the first or 8 meV in the second, and that gain is counted. One that runs out of steps may have up to 50 meV left. The size correction (after Kumagai and Oba) uses a static permittivity of 8.4 to 11.0 by axis, from our DFT code's perturbation theory with r²SCAN. That functional gives this crystal a direct gap of only 0.44 eV, so the permittivity is a rough one, from a coarse k-mesh that avoids the points of high symmetry.", "At a charge of −1 or above, the vacancy's holes can bond the anions around it in many ways. So further starting structures brought those anions together, or moved one towards the empty site. The most promising new structures, if any, were also relaxed in r²SCAN, and count where it finds them clearly lower. A still lower one isn't ruled out.", "Only the nearest neighbours are listed, so longer bonds may be left out.", "The remaining notes are on the crystal's structure and ground state.", "r²SCAN puts Cu's and Ag's filled d levels too high, so such a compound's gap is typically 0.6 to 1.1 eV too narrow, and can close."], "caution": "Some of these results are doubtful; see the notes after them.", "structure": {"cell": {"a": 8.685, "b": 5.255, "c": 5.884, "beta": 86.36}, "sites": [["Cu", "4e", 0.0231, 0.2452, 0.4938], ["Ga", "4e", 0.3911, 0.0846, 0.6725], ["O", "4e", 0.468, 0.1907, 0.3785], ["S", "4e", 0.1461, 0.5139, 0.2384]], "relaxed_in": "r²SCAN", "starting_structure": "a calculated one from the Open Quantum Materials Database"}, "values": {"host_band_gap_eV": 1.34, "stable_charges": [0, -1, -2, -3], "further_charges_may_be_stable": true, "transition_levels": [{"charges": "0/-1", "above_valence_band_eV": null, "below_conduction_band_eV": null}, {"charges": "-1/-2", "above_valence_band_eV": null, "below_conduction_band_eV": null}, {"charges": "-2/-3", "above_valence_band_eV": null, "below_conduction_band_eV": null}]}, "ground_state": {"method": "r²SCAN", "program": "our DFT code", "energy_above_hull_meV_per_atom": 90, "magnetic_order": "none"}, "notes_on_the_results": {"notes": ["VASP then ran HSE06 on three of the defect's structures and on the perfect cell, with the atoms held. Those are the states that were stable in r²SCAN or might become so, and the hybrid hasn't tested any other charge. The valence-band top is the perfect cell's highest level, moved by r²SCAN's step from its k-point to the true top, and the gap of 1.3 eV is HSE06's by our DFT code.", "A carrier is widely spread in the hybrid. In so small a cell its exchange with itself and the size correction then make its level too deep, so that isn't settled. In our tests such acceptors came out 0.15 to 0.35 eV deeper than measured.", "As the Fermi level rises through the gap, the defect's charge goes from 0 to −1, then −2, then −3. (0/−1) is shallow: no deeper state of its hole was found, and a hydrogen-like model with a calculated band mass of 0.82 free-electron masses binds it by roughly 0.13 eV. (−1/−2) isn't settled, and came out 0.17 eV above the valence-band top and 1.17 eV below the conduction-band bottom. (−2/−3) isn't settled, and came out 1.00 eV above the valence-band top and 0.34 eV below the conduction-band bottom. No positive state was found to be stable in the gap.", "Counting from the valence-band top, the study from r²SCAN's energies, in the same gap, has (0/−1) not settled; (−1/−2) not settled; (−2/−3) at 0.68 eV. Not all of that study's levels are settled.", "At a charge of −3, one O atom nearby moves 1.0 Å away from the site, and then has 2 Ga at 1.83 to 1.87 Å. At a charge of −2, with one unpaired electron and 53% of the atoms' spin on one S and three Cu, one O atom nearby moves 1.0 Å away from the site, and then has 2 Ga at 1.82 to 1.86 Å, while one other O atom moves 0.5 Å. At a charge of −1, one Ga atom nearby moves 1.1 Å, to lie between two empty sites, and then has 3 O at 1.81 to 2.10 Å and 1 S at 2.25 Å, while 2 other Ga atoms move 0.6 to 0.7 Å towards the site.", "At a charge of −1, HSE06 leaves a force of 0.8 eV/Å, net of any in the perfect cell, on an atom, so that state might gain up to some tenths of an eV by relaxing. At a charge of −1 and −2 a carrier has a wide orbital, which in so small a cell gains up to 0.12 eV too much by exchange with itself, so it may be bound that much less.", "The study in r²SCAN has these doubts, which the hybrid hasn't tested. With the Fermi level at the valence-band top, Cu on Ga's site and a distant vacancy of Cu together cost 1.6 eV less, so there this vacancy may turn into such a pair."], "on_the_method": {"known_error": "This sort of defect wasn't checked systematically, but donors' levels deeper than 0.1 eV were 0.3 eV from measured ones on average, and anion vacancies' 0.5 eV."}}, "run_times": {"this_property": ["Our DFT code, r²SCAN single point (16 atoms, 36 k-points): 6 s on 4 vCPUs (AMD EPYC 9R45).", "Our DFT code, HSE06 single point (16 atoms, 75 k-points): 1.7 min on 16 vCPUs (Intel Xeon).", "Our DFT code, r²SCAN single point with band energies (16 atoms, 80 k-points, bands at 4 k-points): 20 s on 4 vCPUs (Intel Xeon).", "Our DFT code, r²SCAN DFPT permittivity and Born charges with their ground state (16 atoms, 32 k-points): 90 s on 16 vCPUs (AMD EPYC).", "Our DFT code, r²SCAN DFPT Γ-point phonons with their ground state (16 atoms, 32 k-points): 19 min on 16 vCPUs (Intel Xeon).", "pydefect, finite-size charge corrections, 31 runs: 2 to 4 s each on 4 vCPUs, summing to 86 s.", "Its runs, timed or not, include those on the perfect crystal, and the semilocal search for the defect's structures."]}}